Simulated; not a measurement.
{"formula": "KAcHfO4", "space_group": "I4mm", "property": "refractive index and optical absorption", "method": {"name": "r²SCAN by independent particles, moved to HSE06's gap, without excitons, local fields, phonons or spin–orbit coupling", "program": "dft", "known_error": "In our tests on 54 crystals with direct gaps over 1.2 eV, it missed the refractive index measured below the gap by 3% on average, while Abbe numbers were about a quarter too high, and absorption near the edge was often only half the measured."}, "notes": ["The remaining notes are on the crystal's structure and ground state.", "The gap in r²SCAN is typically 20 to 30% too narrow, by our tests."], "caution": "Some of these results are doubtful; see the notes after them.", "values": {"refractive_index_at_long_wavelengths": 1.93, "electronic_permittivity": 3.74, "refractive_index_at_589_nm": 1.97, "refractive_index_at_589_nm_by_polarisation": {"across c": 1.96, "along c": 1.97}, "birefringence_at_long_wavelengths": 0.014, "birefringence_at_589_nm": 0.013, "abbe_number": 43, "onset_of_direct_absorption_at_1_per_μm_eV": 5.55, "onset_above_band_gap_eV": 0.26, "onset_of_direct_absorption_at_10_per_μm_eV": 6.21, "direct_absorption_at_589_nm_per_μm": 0, "efficiency_of_an_ideal_solar_cell_0.5_μm_thick_by_direct_absorption_percent": 0.0}, "structure": {"cell": {"a": 4.076, "c": 13.153}, "sites": [["K", "2a", 0, 0, 0], ["Ac", "2a", 0, 0, 0.2974], ["Hf", "2a", 0, 0, 0.6372], ["O", "2a", 0, 0, 0.4841], ["O", "2a", 0, 0, 0.8067], ["O", "4b", 0, 0.5, 0.1604]], "relaxed_in": "r²SCAN", "starting_structure": "a calculated one from the Alexandria database"}, "ground_state": {"method": "r²SCAN", "program": "dft", "energy_above_hull_meV_per_atom": 6, "magnetic_order": "none"}, "notes_on_the_results": {"notes": ["Every transition is moved up by 1.01 eV, which makes the least direct gap 5.41 eV, as in HSE06. The band gap in HSE06 is 5.29 eV, and without phonons nothing is absorbed between the two.", "The transition across r²SCAN's least direct gap, at Γ, is weak: its Kane energy 2|p|²/m is 0.06 eV, as a mean over polarisations (0.08 across c and 0.00 along c). That is summed over the 3 transitions within about 0.03 eV of the lowest. The first transition at that point whose mean Kane energy is 1 eV or more lies 0.55 eV higher.", "Some polarisation reaches 1 per μm at 5.48 eV, and at 5.92 eV all of them do, a spread of 0.45 eV. By axis, it is first reached at 5.48 eV across c and 5.92 eV along c.", "Up to 12 eV, the mean ε₂, smoothed by 0.1 eV, has peaks of 4.6 at 7.1 eV, 5.5 at 8.0 eV, 4.7 at 9.5 eV and 4.2 at 11.0 eV.", "Spin–orbit coupling, which is left out, narrows the least direct gap by 0.14 eV, and may move the onsets by as much.", "The onsets share the error of HSE06's gap. In our tests on crystals other than halides to which it gave 4 to 6 eV, HSE06 missed 14 measured band gaps by 0.4 eV on average, nearly always too narrow, and 28 edges of absorption by as much, either way."]}, "run_times": {"this_property": ["HSE06 single point with band energies (7 atoms, 75 k-points, bands at 5 k-points): 26 s on 16 vCPUs (Intel Xeon).", "r²SCAN single point with independent-particle optics, 2 runs (7 atoms, 147 k-points): 17 s (1 k-point for the optics, 31 empty bands) and 2.6 min (41 empty bands, k·p interpolation between the k-points) on 4 vCPUs (Intel Xeon).", "Together these used 18 vCPU-minutes."]}}